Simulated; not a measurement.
{"formula": "MgZnTe2", "space_group": "P-4m2", "property": "point defect", "of": {"defect": "Mg on Zn's site"}, "method": {"name": "HSE06 supercell at one k-point, with the atoms held where r²SCAN+rVV10 left them after a search in PBEsol, and corrected for its size", "program": "VASP 6.6.1, with our DFT code for the band gap and the permittivities, and pydefect 0.10.1 for the correction"}, "notes": ["Charges from +2 to −2 were calculated, in a supercell of 48 atoms whose images lie 11.7 Å apart. There, at one mean-value k-point, away from Γ, VASP relaxed 14 defect structures with PBEsol, and then, with r²SCAN+rVV10, the best at each charge that the defect held. A relaxation stops, often at its first step in the second functional, once it is predicted to gain under 4 meV more in the first or 8 meV in the second, and that gain is counted. One that runs out of steps may have up to 50 meV left. The size correction (after Kumagai and Oba) uses a static permittivity of 8.6 to 8.8 by axis.", "An electron that might trap itself beside it wasn't sought. Only the nearest neighbours are listed, so longer bonds may be left out.", "The remaining notes are on the crystal's structure and ground state.", "The gap in r²SCAN+rVV10 is typically 20 to 30% too narrow, by our tests.", "With spin–orbit coupling a gap in r²SCAN+rVV10 is usually too narrow, so it needn't be nearer the real one than the gap without."], "caution": "Some of these results are doubtful; see the notes after them.", "structure": {"cell": {"a": 4.409, "c": 6.319}, "sites": [["Mg", "1a", 0, 0, 0], ["Zn", "1c", 0.5, 0.5, 0.5], ["Te", "2g", 0, 0.5, 0.2651]], "relaxed_in": "r²SCAN+rVV10", "starting_structure": "a calculated one, made by putting other elements into a structure from the Materials Project or the Crystallography Open Database and relaxing it with the learned potential PET-OMat"}, "values": {"host_band_gap_eV": 2.54, "stable_charges": [0], "transition_levels": []}, "ground_state": {"method": "r²SCAN+rVV10", "program": "our DFT code", "energy_above_hull_meV_per_atom": 21, "magnetic_order": "none"}, "notes_on_the_results": {"notes": ["VASP then ran HSE06 on one of the defect's structures and on the perfect cell, with the atoms held. Those are the states that were stable in r²SCAN or might become so, and the hybrid hasn't tested any other charge. The valence-band top is the perfect cell's highest level, moved by r²SCAN's step from its k-point to the true top, and the gap of 2.5 eV is HSE06's by our DFT code. These values leave out spin–orbit coupling, which narrows the ground state's gap by 0.26 eV.", "The defect is neutral at every Fermi level, with no level found in the gap. No positive state was found to be stable in the gap. No negative state was found to be stable in the gap.", "Counting from the valence-band top, the study from r²SCAN+rVV10's energies, in the same gap, has no level in the gap.", "At a charge of 0, it has 4 Te at 2.78 Å, where Zn had 4 Te at 2.66 Å.", "HSE06 often makes so wide a gap too narrow, by a few tenths of an eV or, in the widest, by over 2 eV, so levels may lie further from one edge or both than is given, and one just inside the true gap may be missed.", "The remaining notes are on the crystal's structure and ground state.", "Another structure of this formula, one from Alexandria in space group I-42d, lies 6 meV per atom below the crystal."], "on_the_method": {"known_error": "This sort of defect wasn't checked systematically, but donors' levels deeper than 0.1 eV were 0.3 eV from measured ones on average, and anion vacancies' 0.5 eV."}}, "run_times": {"this_property": ["Our DFT code, r²SCAN single point, 2 runs (4 atoms): 5 s (72 k-points) and 7 s (294 k-points) on 4 vCPUs (AMD EPYC).", "Our DFT code, r²SCAN single point with band energies, 2 runs (4 atoms, 72 k-points): 5 s (bands at 10 k-points) and 9 s (bands at 63 k-points) on 4 vCPUs (AMD EPYC).", "Our DFT code, HSE06 single point with band energies (4 atoms, 72 k-points, bands at 2 k-points): 29 s on 16 vCPUs (AMD EPYC).", "Our DFT code, r²SCAN single point with band energies (4 atoms, 245 k-points, bands at 4 k-points): 4 s on 4 vCPUs (Intel Xeon 6975P-C).", "Our DFT code, r²SCAN DFPT Γ-point phonons, permittivity and Born charges with their ground state (4 atoms, 108 k-points, 256-point k-mesh for the density and further k-points of its own for the field's response): 42 s on 4 vCPUs (Intel Xeon 6975P-C).", "pydefect, finite-size charge corrections, 14 runs: 2 to 4 s each on 4 vCPUs (AMD EPYC), summing to 43 s.", "Its runs, timed or not, include those on the perfect crystal, and the semilocal search for the defect's structures."]}}